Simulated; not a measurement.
{"molecule": "Rh(O)H2", "what": "The cross section and rate for the ionisation of dihydridooxorhodium by electrons, with its polarisability, in the gas", "formula": "H2ORh", "about": "Each species is calculated as one molecule in vacuum, in its lowest form found. Molecules are chosen to fill series, and some have never been made.", "series": ["The ions of M(O)H2, in the gas", "The ions of Rh(O)X2, in the gas", "The ions of Rh(O)Hₙ, in the gas"], "method": {"structure": "The lowest form found of the neutral, a doublet, from starts that the learned potential OrbMol-v2 proposed. It was relaxed in ωB97X-D3(BJ), in PySCF.", "cross_section": "The binary-encounter-Bethe (BEB) model of Kim and Rudd (Phys. Rev. A 50, 3954), a formula with no fitted constant, on the binding and kinetic energies of Hartree–Fock orbitals from PySCF 2.15.1. Those are in def2-TZVP. The level with the largest share (99%) of the orbital that ωB97X-D3(BJ)'s ion lacks is moved to ωB97M-V's vertical ionisation energy, as is any that lies above that, and the others keep Hartree–Fock's energies, which are often too deep. The rates depend strongly on those levels, so they're rougher than the peak. It's the total over all the ions that a collision gives, but leaves out excitation followed by autoionisation. Orbitals of like energies are listed together. Atoms beyond Ne have that basis uncontracted, and SBKJC core potentials, after Huo and Kim (Chem. Phys. Lett. 319, 576). Ionisation from those cores is left out.", "on_G₀W₀'s_levels": "The same sum, on ωB97X-D3(BJ)'s orbitals in that basis, with their binding energies from PySCF's G₀W₀ (density-fitted, by analytic continuation), and with no level moved. Each estimates a band of the photoelectron spectrum, without spin–orbit coupling, though beyond about 20 eV a real band often breaks up into satellites. Levels that DFT puts deeper than 40 eV only keep DFT's energies, and are marked so. A level's make-up is Löwdin's, in the free atoms' orbitals. Each spin has levels of its own, which only roughly stand for the ion's multiplets.", "dipole_and_polarisability": "ωB97M-V without its VV10 term, in PySCF, with all electrons in x2c-TZVPPall and diffuse functions. The polarisability is the electronic part alone, from the dipole in small static fields."}, "checks_against_measurements": ["On 1 measured peak cross section of a transition metal's compound, BEB on Hartree–Fock's levels is off by 0.30 Å² (2.0%), but that is too few to judge. BEB on G₀W₀'s levels is off by 9.7%.", "The rates, and the cross sections away from the peak, aren't checked.", "On 23 measured first photoelectron bands of transition metals' compounds (mostly closed shells), G₀W₀ is off by a mean of 0.25 eV (2.6%) and at most 0.7 eV, which passes the limit of 5% that was set beforehand. Their deeper levels aren't checked.", "On 16 measured polarisabilities (of hydrides, halides, three metallocenes and OsO4), ωB97M-V is off by a mean of 0.31 Å³ (3.6%), which passes the limit of 6% that was set beforehand, as do its trends. It had no case like this one, so this counts as unchecked."], "vertical_ionisation_energy_eV": {"ωB97M-V": 9.48, "PBE0-D3(BJ)": 9.36, "r²SCAN-D4": 9.25, "B2GP-PLYP-D3(BJ)": 9.39, "CCSD(T)": 9.39}, "Hartree–Fock_orbitals_[binding_eV,kinetic_eV,electrons]": [[10.9, 70.1, 1, "moved to the ionisation energy"], [11.6, 55.6, 1], [11.7, 39.8, 1], [11.8, 75.9, 1], [13.1, 71.2, 2], [13.3, 49.5, 1], [13.9, 47.3, 2], [14.1, 57.0, 1], [14.9, 65.9, 1], [15.8, 61.6, 1], [16.3, 68.3, 1], [16.7, 62.9, 1], [18.8, 66.4, 1], [31.9, 80.3, 1], [36.3, 85.6, 1], [66.0, 64.8, 6], [103.5, 43.3, 2], [560.5, 794.6, 2]], "BEB_cross_section_Å²": {"10 eV": 0.022, "12 eV": 0.142, "15 eV": 0.759, "20 eV": 2.27, "30 eV": 4.45, "50 eV": 6.33, "70 eV": 6.89, "100 eV": 6.97, "200 eV": 5.92, "500 eV": 3.69, "1000 eV": 2.29}, "its_peak": {"eV": 88, "Å²": 7.0}, "BEB_rate_coefficient_for_Maxwellian_electrons_m³_per_s": {"kT = 2 eV": {"value": 1.2e-16, "with_the_methods'_highest_and_lowest_ionisation_energies": [1.2e-16, 1.3e-16]}, "kT = 3 eV": {"value": 1.1e-15, "with_the_methods'_highest_and_lowest_ionisation_energies": [1.1e-15, 1.1e-15]}, "kT = 5 eV": {"value": 7.9e-15, "with_the_methods'_highest_and_lowest_ionisation_energies": [7.9e-15, 8e-15]}, "kT = 10 eV": {"value": 4.4e-14, "with_the_methods'_highest_and_lowest_ionisation_energies": [4.4e-14, 4.5e-14]}}, "on_G₀W₀'s_levels": {"G₀W₀_levels_[binding_eV,kinetic_eV,electrons,make-up]": [[9.2, 68.9, 1, "46% Rh 4d, 43% O 2p"], [9.7, 71.1, 1, "49% Rh 4d, 42% O 2p"], [9.9, 72.6, 1, "50% Rh 4d, 39% O 2p"], [10.8, 68.2, 1, "83% Rh 4d"], [11.2, 72.1, 1, "92% Rh 4d"], [12.1, 44.5, 1, "31% H 1s, 30% Rh 4d"], [12.6, 33.9, 1, "50% H 1s, 26% O 2p"], [12.8, 57.0, 1, "56% Rh 4d, 25% O 2p"], [13.2, 55.2, 2, "48% Rh 4d, 28% O 2p"], [14.1, 63.3, 1, "42% Rh 4d, 38% O 2p"], [14.2, 56.5, 2, "59% Rh 4d, 25% O 2p"], [14.5, 64.5, 1, "43% Rh 4d, 42% O 2p"], [14.7, 66.8, 1, "53% O 2p, 44% Rh 4d"], [27.8, 82.9, 1, "86% O 2s"], [29.0, 84.7, 1, "87% O 2s"], [58.3, 65.3, 5, "99% Rh 4p", "DFT's"], [59.6, 65.0, 1, "97% Rh 4p", "DFT's"], [91.9, 43.9, 2, "97% Rh 4s", "DFT's"], [524.0, 793.9, 2, "100% O 1s", "DFT's"]], "BEB_cross_section_Å²": {"10 eV": 0.0488, "12 eV": 0.371, "15 eV": 1.33, "20 eV": 3.23, "30 eV": 5.66, "50 eV": 7.69, "70 eV": 8.24, "100 eV": 8.23, "200 eV": 6.89, "500 eV": 4.24, "1000 eV": 2.62}, "its_peak": {"eV": 82, "Å²": 8.31}, "BEB_rate_coefficient_for_Maxwellian_electrons_m³_per_s": {"kT = 2 eV": 2.2e-16, "kT = 3 eV": 1.8e-15, "kT = 5 eV": 1.1e-14, "kT = 10 eV": 5.8e-14}, "agreement": "Its first level, at 9.24 eV, is 2% below ωB97M-V's vertical ionisation energy without its spin–orbit shift. Its peak is 19% above that on Hartree–Fock's levels, and its rate at kT = 3 eV is 64% above theirs."}, "in_ωB97M-V": {"dipole_moment_D": 2.95, "mean_polarisability_Å³": 6.31}, "atoms_in_ωB97X-D3(BJ)_Å": "Rh 0.000 0.000 0.000; O 1.308 -0.858 -0.623; H 0.464 1.419 0.365; H -0.165 -0.356 1.486", "run_times": ["ωB97X-D3(BJ) relaxations of a neutral species, with its vibrations, and its single points in four functionals and with spin–orbit coupling, and its ions at that structure, its Hartree–Fock orbitals and its dipole in small fields, in PySCF (4 atoms): 357 s on 4 vCPUs (AMD EPYC).", "ωB97X-D3(BJ) single points of a neutral and its cation, with the neutral's Hartree–Fock orbitals and G0W0 levels, in PySCF (4 atoms): 12 s on 4 vCPUs (AMD EPYC)."]}